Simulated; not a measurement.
{"formula": "GaCrF5", "space_group": "Immm", "property": "dielectric response", "method": {"name": "r²SCAN+U (U = 1 eV on Cr) finite displacements for the vibrations and the Born charges, by forces and Berry phases, and HSE06 perturbation theory for the electronic permittivity, at 0 K, in its magnetic order and averaged over that order's domains", "program": "dft", "known_error": "In our tests of this method on magnetic insulators in which HSE06 gave a value, most of them with a U, the electronic permittivity was typically 5% from the measured one (12 crystals, whose mean errors reached 10%), and the static one typically 7% (15, many measured at room temperature, whose mean errors reached 21%)."}, "notes": ["Perturbation theory here doesn't take r²SCAN with spin, so the electronic permittivity is HSE06's, on the same structure.", "The indices and the reflectance, at normal incidence, hold well below the gap and above the vibrations, and the polarisability is by Clausius and Mossotti's relation. A single permittivity is a mean over directions, and the single index and the reflectance follow from the mean electronic permittivity. The principal indices are listed lowest first, and the birefringence is their spread.", "Tensors have x along a and y in the plane of a and b, and a Born tensor is that of the atom at its site's listed position, with a row for each direction of the field. An element's sites are numbered in the structure's order.", "The listed frequencies are harmonic, at Γ and transverse, with each degenerate set given once, and a negative one is imaginary. Stability away from Γ wasn't calculated.", "The remaining notes are on the crystal's structure and ground state.", "In our tests on five chlorides and bromides, the gap in r²SCAN with a U was up to 1.5 eV too narrow. We have tested no fluoride, whose gap may be several eV too narrow.", "r²SCAN+U can choose the wrong magnetic order, or give one to a crystal that really has none."], "structure": {"cell": {"a": 3.749, "b": 6.281, "c": 7.639}, "sites": [["Ga", "2a", 0, 0, 0], ["Cr", "2c", 0.5, 0.5, 0], ["F", "2b", 0, 0.5, 0.5], ["F", "4g", 0, 0.2997, 0], ["F", "4i", 0, 0, 0.2456]], "relaxed_in": "r²SCAN+U (U = 1 eV on Cr)", "starting_structure": "a calculated one from the Alexandria database"}, "values": {"static_permittivity": null, "electronic_permittivity": 2.17, "ionic_permittivity": null, "refractive_index": 1.47, "principal_refractive_indices": [1.469, 1.473, 1.481], "birefringence": 0.012, "reflectance_below_the_gap": 0.037, "electronic_polarisability_Å3_per_formula_unit": 6.04, "static_permittivity_tensor": null, "electronic_permittivity_tensor": [[2.17, 0, 0], [0, 2.16, 0], [0, 0, 2.19]], "born_charges_e": [{"site": "Ga", "mean": 3.26, "tensor": [[3.22, 0, 0], [0, 3.21, 0], [0, 0, 3.34]]}, {"site": "Cr", "mean": 2.31, "tensor": [[2.32, 0, 0], [0, 1.92, 0], [0, 0, 2.7]]}, {"site": "F1", "mean": -1.16, "tensor": [[-1.92, 0, 0], [0, -0.87, 0], [0, 0, -0.67]]}, {"site": "F2", "mean": -1.1, "tensor": [[-1.18, 0, 0], [0, -1.51, 0], [0, 0, -0.63]]}, {"site": "F3", "mean": -1.1, "tensor": [[-0.63, 0, 0], [0, -0.62, 0], [0, 0, -2.06]]}], "infrared_active_frequencies_cm-1": [117, 159, 168, 186, 189, 242, 269, 278, 349, 472, 586, 616], "permittivity_that_each_adds": null, "other_optical_frequencies_cm-1": [-52, -37, 169, 265, 459, 616], "highest_polar_longitudinal_frequency_cm-1": 717}, "ground_state": {"method": "r²SCAN+U", "program": "dft", "energy_above_hull_meV_per_atom": 60, "magnetic_order": "antiferromagnetic"}, "notes_on_the_results": {"notes": ["The static permittivity is too unsure to count as a result. A vibration at Γ is imaginary, at 52i cm⁻¹, so in r²SCAN+U the crystal would distort, unless zero-point motion or heat holds it. The ions' response holds only at a minimum. Moving the atoms along the vibration at 52i cm⁻¹ would lower the space group to C2/m. As calculated, the static permittivity would be 6.15 along a, 10.2 along b and 5.04 along c, with a mean of 7.11.", "The lowest optical vibration's kinetic energy is 100% F, and the highest one's 100% F.", "By site, the lowest vibration's kinetic energy is 100% F2.", "The structure's symmetry forbids piezoelectricity.", "For comparison, the crystal was relaxed again and calculated wholly in PBEsol, with a U of 2.8 eV on Cr. Its volume there is 3.9% larger, and its space group is C2/m. Its gap on the k-mesh is then 2.71 eV. That gives a mean electronic permittivity of 2.37 and no firm static one, with the lowest vibration at 37i cm⁻¹. That relaxation, and any run in PBEsol with phonons or Berry phases, count in this record's times, but not in its values."]}, "run_times": {"this_property": ["r²SCAN+U finite-difference Γ-point phonons with their ground state (14 atoms, 100 k-points, spin-polarised): 80 s on 16 vCPUs (AMD EPYC).", "r²SCAN+U single point with Berry-phase polarisation, 15 runs (14 atoms, 144 k-points, spin-polarised): 5 to 29 s each on 16 vCPUs, summing to 3.1 min.", "HSE06 single point (14 atoms, 30 k-points, spin-polarised): 60 s on 16 vCPUs (AMD EPYC).", "HSE06 DFPT permittivity and Born charges with their ground state (14 atoms, 30 k-points, further k-points of its own for the field's response, spin-polarised): 3.1 min on 16 vCPUs (AMD EPYC).", "PBEsol+U single point, 4 runs (14 atoms, spin-polarised): from 5 s to 6 s (both of those: 32 k-points, light settings) on 4 vCPUs (AMD EPYC), summing to 23 s.", "PBEsol+U single point (14 atoms, 210 k-points, spin-polarised): 13 s on 16 vCPUs (Intel Xeon).", "PBEsol+U search for the lowest filling of the orbitals, 2 runs (14 atoms, 18 k-points, spin-polarised, light settings): 3 to 4 s each on 4 vCPUs (AMD EPYC).", "PBEsol+U relaxation, 2 runs (14 atoms, spin-polarised): 4 s (45 k-points, 2 steps) and 7 s (63 k-points, 10 steps) on 16 vCPUs (AMD EPYC).", "PBEsol+U single point with band energies, 2 runs (14 atoms, 210 k-points, spin-polarised): 5 s (bands at 16 k-points) and 8 s (bands at 90 k-points) on 16 vCPUs (AMD EPYC).", "PBEsol+U DFPT Γ-point phonons, permittivity and Born charges with their ground state (14 atoms, 75 k-points, further k-points of its own for the field's response, spin-polarised): 34 s on 16 vCPUs (AMD EPYC).", "Together these used 2.6 vCPU-hours."]}}